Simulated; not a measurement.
{"formula": "HfPd5P", "space_group": "P4/mmm", "property": "plasma frequency and Fermi velocity", "method": {"name": "r²SCAN", "program": "The DFT code and BoltzTraP2 26.3.1", "known_error": "In our tests on 28 metals, its plasma frequencies missed the measured ones by 13% in the median and were mostly too high, most of all in the magnets Fe and FeSn, at 1.7 and 2.6 times the measured."}, "notes": ["BoltzTraP2 interpolated the bands from 192 irreducible k-points. The sums over the Fermi surface are at 300 K, without spin–orbit coupling. The plasma frequency is Drude's, unscreened. All electrons are taken to have one mean free path λ, which isn't calculated. Correlations that make electrons heavier are left out."], "values": {"plasma_frequency_eV": 2.91, "rms_fermi_velocity_1e5_m_per_s": 3.48, "resistivity_times_mean_free_path_1e-16_ohm_m2": 23.3, "lowest_plasma_frequency_eV": 2.86, "highest_plasma_frequency_eV": 2.94, "resistivity_times_mean_free_path_along_best_axis_1e-16_ohm_m2": 21.0, "resistivity_times_mean_free_path_along_worst_axis_1e-16_ohm_m2": 30.0}, "structure": {"cell": {"a": 3.976, "c": 6.884}, "sites": [["Hf", "1a", 0, 0, 0], ["Pd", "1c", 0.5, 0.5, 0], ["Pd", "4i", 0, 0.5, 0.292], ["P", "1d", 0.5, 0.5, 0.5]], "relaxed_in": "r²SCAN", "starting_structure": "a calculated one, made by putting other elements into a structure from the Materials Project or the Crystallography Open Database and relaxing it with the learned potential PET-OMat"}, "ground_state": {"method": "r²SCAN", "program": "dft", "energy_above_hull_meV_per_atom": 0, "magnetic_order": "none"}, "notes_on_the_results": {"notes": ["The plasma frequency is 2.94 eV in the ab plane and 2.86 along c, with a root mean square of 2.91. On their own k-mesh, these sums have 0.42 states per eV and atom at the Fermi level.", "The resistivity times λ is 21.0 × 10⁻¹⁶ Ω m² in the ab plane and 30.0 along c, with a harmonic mean of 23.3."]}, "run_times": {"this_property": ["r²SCAN single point with band energies, 2 runs (7 atoms, 392 k-points): 14 s (bands at 75 k-points) and 14 s (bands at 192 k-points) on 4 vCPUs (AMD EPYC).", "r²SCAN single point with band energies (7 atoms, 392 k-points, bands at 320 k-points): 11 s on 16 vCPUs (AMD EPYC).", "BoltzTraP2, band interpolation and Boltzmann transport, 2 runs (7 atoms, 3 bands): 5 s (75 irreducible k-points) and 5 s (192 irreducible k-points) on 4 vCPUs (AMD EPYC).", "Together these used 5.5 vCPU-minutes."]}}